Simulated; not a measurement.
{"formula": "Sr2PtSb2", "space_group": "C2/m", "property": "orbital make-up of the electronic states", "method": {"name": "r²SCAN+rVV10, with Löwdin's projections of the states", "program": "our DFT code", "known_error": "In our tests on 61 crystals, our DFT code and VASP agreed within 0.05 eV on a centre and 1 point on a share nine times in ten, but another choice of orbitals often changes a share by 10 to 60% of itself, and typically moves a centre by 0.1 eV, or by 0.3 for an early metal's d and 0.7 for a metal's p."}, "notes": ["Our DFT code projects the states on free atoms' orbitals, made orthogonal by Löwdin's method, and our own script averages over energy, so counts and shares are approximate.", "A shell's centre is the mean energy of the middle 80% of its filled states, over all its element's atoms, and its marks are the means around their 10% and 90% points. Its count includes its share of the bonds, so a formally empty shell has one too.", "Energies are from the Fermi level, and states are counted down to −12 eV, or −17 for Sb 5s and Sb 5p. A shell may have gaps between its marks, so its centre is a mean and needn't be a level. Weight in a distant band can pull a mark far out, and the centre too.", "Densities of states are of both spins, and are converged to about 5%, except beside narrow peaks and in dips. Those at the Fermi level are averaged over about 0.1 eV, so beside a steep edge they take in its tail.", "The rest of the states lies in shells that aren't named, such as most elements' outer s, or in no orbital, as between the atoms. Most metals' empty p shells aren't projected on, so their neighbours' counts and shares take in part of that weight.", "The empty d shell of Sr is projected on for the shares, and not for the counts.", "The d shell of Sr is wide enough to take in part of the neighbours' states, so its weight at the Fermi level can be too high.", "These states are calculated without spin–orbit coupling, which would split Pt 5d and Sb 5p."], "structure": {"cell": {"a": 11.801, "b": 4.621, "c": 11.906, "beta": 115.56}, "sites": [["Sr", "4i", 0.0887, 0, 0.3963], ["Sr", "4i", 0.3012, 0, 0.8581], ["Pt", "4i", 0.4352, 0, 0.1893], ["Sb", "4i", 0.045, 0, 0.9062], ["Sb", "4i", 0.3666, 0, 0.3751]], "relaxed_in": "r²SCAN+rVV10", "starting_structure": "a calculated one from the Alexandria database"}, "values": {"filled_shells": {"Pt 5d": {"electrons_per_atom": 9.3, "centre_eV": -3.17, "lower_mark_eV": -4.5, "upper_mark_eV": -1.6}, "Sb 5s": {"electrons_per_atom": 1.7, "centre_eV": -9.7, "lower_mark_eV": -11.0, "upper_mark_eV": -5.9}, "Sb 5p": {"electrons_per_atom": 4.2, "centre_eV": -2.83, "lower_mark_eV": -5.1, "upper_mark_eV": -0.8}}, "states_at_the_fermi_level_per_eV_per_atom": 0.52, "mean_states_per_eV_per_atom_in_ranges_from_the_fermi_level": {"−1.5 to 0 eV": 0.43, "−0.3 to 0 eV": 0.28, "0 to 0.3 eV": 0.49, "0 to 1.5 eV": 0.42}, "shares_at_the_fermi_level_percent": {"Sb 5p": 50, "Sr 4d": 29, "Pt 5d": 10, "Sb 5s": 2, "the rest": 9}, "states_at_the_fermi_level_per_eV_per_atom_of_its_element": {"Sr 4d": 0.38, "Pt 5d": 0.25, "Sb 5s": 0.03, "Sb 5p": 0.64}}, "ground_state": {"method": "r²SCAN+rVV10", "program": "our DFT code", "energy_above_hull_meV_per_atom": 57, "magnetic_order": "none"}, "notes_on_the_results": {"notes": ["Within 1.5 eV of the Fermi level the density of states, per eV and atom and averaged over about 0.1 eV, is highest (0.91) at −1.45 eV. It stays above half of that from −2.48 to −1.23 eV, which reaches beyond those 1.5 eV. Within 1.5 eV of the Fermi level it is lowest (0.16) at +0.50 eV."]}, "run_times": {"this_property": ["Our DFT code, r²SCAN+rVV10 single point with density of states, 2 runs (10 atoms, 9×9×9 k-mesh, 16×16×16 k-mesh for the density of states): 2.6 to 2.9 min each on 16 vCPUs (AMD EPYC).", "Of these, the runs added for the analysis of the shells (methods run: r²SCAN+rVV10) used 41 vCPU-minutes.", "Of these, the runs added for the analysis of the Fermi level (methods run: r²SCAN+rVV10) used 46 vCPU-minutes.", "A calculation may also rest on runs that weren't added for it."]}}